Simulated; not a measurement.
{"formula": "V3Mo8", "space_group": "C2/m", "property": "relaxed structure and formation energy", "method": {"name": "r²SCAN", "program": "dft", "known_error": "On alloys and other crystals with few anions or none in our tests, it missed measured formation enthalpies by 0.05 eV per atom and volumes by 1.5% on average. Its competing phases and elements may have used one too. Put on one zero, their energies agreed within 0.13 meV per atom in nine of ten, but about one magnetic run in fifty ended in another state."}, "notes": ["A learned potential took the relaxation's first steps, and DFT finished it. No distortion of lower symmetry was looked for, except any that an order of spins or orbitals brings, so the crystal may be unstable against one.", "The hull is built from a list of measured and predicted phases of these elements, in the same method. Most of those were relaxed by a learned potential and then loosely by DFT, which in a few left the potential's cell as it was.", "In our tests the cohesive energies of 22 transition metals missed by 0.4 eV per atom on average, and a compound carries its elements' errors in proportion.", "The states at the Fermi level are averaged over about 0.1 eV.", "A label such as V1 counts that element's sites, in the structure's order.", "The formation energy is relative to bcc V and bcc Mo.", "Our list of phases has no other structure of this formula, so none was compared."], "values": {"formation_energy_eV_per_atom": -0.11, "energy_above_hull_meV_per_atom": 3, "cohesive_energy_eV_per_atom": 5.48, "band_gap_eV": 0.0, "states_at_fermi_level_per_eV_per_atom": 0.51, "unenhanced_sommerfeld_coefficient_mJ_per_K2_per_mol_of_atoms": 1.21, "density_g_per_cm3": 9.31, "volume_Å3_per_atom": 14.93, "magnetic_order": "none", "dimensions_of_bonding": 3, "is_polar": false, "nearest_neighbours_Å": {"V–Mo": 2.67, "Mo–Mo": 2.69}, "neighbours": {"V1": "12 Mo (8 at 2.69, 2 at 3.10 and 2 at 3.11 Å) and 2 V at 3.11 Å", "V2": "11 Mo (8 at 2.67 to 2.70 and 3 at 3.09 to 3.12 Å) and 3 V (1 at 3.08 and 2 at 3.11 Å)", "Mo1": "10 Mo (6 at 2.69 and 4 at 3.09 to 3.11 Å) and 4 V (2 at 2.70, 1 at 3.09 and 1 at 3.11 Å)", "Mo2": "4 V (2 at 2.69, 1 at 3.10 and 1 at 3.12 Å) and 10 Mo (6 at 2.69, 1 at 3.10 and 3 at 3.11 Å)", "Mo3": "5 V (2 at 2.67, 2 at 2.68 and 1 at 3.11 Å) and 9 Mo (4 at 2.69 to 2.70 and 5 at 3.07 to 3.11 Å)", "Mo4": "10 Mo (4 at 2.69, 2 at 3.10 and 4 at 3.11 Å) and 4 V at 2.69 Å"}, "lowest_mixture_of_other_formulas": [{"formula": "V2Mo7", "space_group": "P-3m1", "share_of_atoms": 0.545, "formation_energy_eV_per_atom": -0.098, "structure_is_by_analogy": true}, {"formula": "VMo2", "space_group": "I4/mmm", "share_of_atoms": 0.455, "formation_energy_eV_per_atom": -0.131, "structure_is_from": "Alexandria"}], "energy_above_that_mixture_meV_per_atom": 3}, "structure": {"cell": {"a": 9.805, "b": 3.105, "c": 11.178, "beta": 105.15}, "sites": [["V", "2a", 0, 0, 0], ["V", "4i", 0.0902, 0, 0.6352], ["Mo", "4i", 0.1816, 0, 0.2734], ["Mo", "4i", 0.2731, 0, 0.909], ["Mo", "4i", 0.3646, 0, 0.5445], ["Mo", "4i", 0.4544, 0, 0.1821]], "relaxed_in": "r²SCAN", "before_relaxation": {"source": "a calculated one from the Alexandria database", "space_group": "C2/m", "cell": {"a": 9.863, "b": 3.118, "c": 11.243, "beta": 105.07}, "sites": [["V", "2a", 0, 0, 0], ["V", "4i", 0.0902, 0, 0.6355], ["Mo", "4i", 0.1818, 0, 0.2737], ["Mo", "4i", 0.2733, 0, 0.909], ["Mo", "4i", 0.3647, 0, 0.5442], ["Mo", "4i", 0.4543, 0, 0.1821]]}}, "notes_on_the_results": {"notes": ["The relaxed crystal is itself among the listed phases, one from Alexandria.", "No lower state came from starting with parallel or opposed spins."]}, "run_times": {"relaxation_and_ground_state": ["The learned potential PET-OMat, first guess at the structure, which DFT may not use (11 atoms): 10 s on 4 vCPUs (AMD EPYC).", "r²SCAN single point, 5 runs (11 atoms): from 10 s (216 k-points, light settings) to 20 s (80 k-points, spin-polarised) on 4 vCPUs (AMD EPYC), summing to 69 s.", "r²SCAN single point, 10 runs: from 8 s (11 atoms, 216 k-points, spin-polarised, light settings) to 34 s (22 atoms, 120 k-points, spin-polarised, light settings) on 16 vCPUs (AMD EPYC), summing to 3.0 min.", "r²SCAN relaxation, 2 runs (11 atoms): 12 s (240 k-points, 5 steps) and 18 s (576 k-points, 4 steps) on 16 vCPUs (AMD EPYC).", "r²SCAN single point with band energies (11 atoms, 324 k-points, bands at 426 k-points): 21 s on 16 vCPUs (AMD EPYC).", "Together these used 66 vCPU-minutes."]}}